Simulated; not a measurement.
{"property": "local vibrational modes of a defect", "host": "germanium", "formula": "Ge", "defect": "S on a site of Ge paired with Sb on a site of Ge", "symbol": "S_Ge–Sb_Ge", "charge": "+1", "space_group_of_the_host": "Fd-3m", "series": ["Local modes of S on a site of Ge paired with another defect, in germanium", "Local modes of S_Ge–Sb_Ge in germanium, by charge", "Local modes of S_Ge–Sb_Ge(+1) across hosts"], "method": "Every value is calculated by DFT, and not measured, in the plane-wave PAW program VASP 6.6.1, and is in the meta-GGA r²SCAN unless it's under another method's name. The cell has 64 sites, on the measured lattice (at 298 K, doi:10.1107/S0021889875010965), with a shifted 2×2×2 k-mesh, a cutoff of 500 eV and the PAW files Ge_d, S_GW and Sb_GW. Its charge has a uniform background, and its forces no correction for that. Each run began with a rough one in PBEsol, from neutral atoms, whose mismatch in charge can set off a BRMIX warning there. The form and spin that it starts from were the lowest at this charge in HSE06, in a search of many sites, shapes and spins in our DFT code, on an earlier build, in which this charge is stable for some Fermi levels. That leaves out states whose carrier spreads into the host's bands. Such a search misses a lower form in about 4% of cases. r²SCAN relaxed that start, and moved the light atom (S#1) by ±0.02 Å along three axes. The other force constants began as the perfect supercell's in r²SCAN, with guessed springs for new bonds. Those that a local mode needs were then calculated, by further moves along it, until at least 95% of it lay along calculated moves. That analysis is by our own code. To compare methods, r²SCAN, the screened hybrid HSE06 and the GGAs PBEsol and RPBE were each set to relax the defect in a cell of 64 sites with one k-point, and to move it there along the highest of those modes, up to three (only the highest of a degenerate set), allowing for a small change in their shape. All keep that one lattice. Each method's own would change its values. There is no dispersion term, spin–orbit coupling, temperature or zero-point expansion of the lattice.", "lab_check": "For modes of heavier atoms, r²SCAN passed a check against 45 measured lines in semiconductors, with none in an oxide. It found no mode for one. Its harmonic values of the rest were 2.0% off on average and 9% at worst, and its changes between defects in one host were 8% off, with the right sign in 269 of the 270 that were over 3%. HSE06 was about 2% off, and PBEsol and RPBE 3 to 4% too low. Over both H and heavier atoms, 45 isotope shifts were 4.6% off. Most of the measured lines were read in abstracts, reviews and tables, and no mode in a gap of the host's bands was among them.", "known_error": "No larger cell was tried in this host. In silicon, a cell of this size with this k-mesh mostly gave wavenumbers up to 3% lower than one of 216 sites, and another structure for H beside Pt or Ag. Harder PAW files at 950 eV changed 115 defects' modes by 0.5% on average and 7% at most. Moving every atom changed three defects' by at most 0.2%. A mode near a band's edge can count as local in one cell and not in another, and one can be missed if it's weakly localised, above all in a gap, or if it lies mostly on a displaced neighbour. Under 1,000 cm⁻¹ HSE06's values, which come from its forces, are now and then rough. ", "definitions": "A local mode here lies outside the perfect crystal's phonon bands (over 1% above their top, or in a gap and 2.5% clear of them), and has at least 30% of its kinetic energy on the light atoms and their neighbours. The defect's other atoms may have modes of their own, which are given apart, and only where they were calculated and lie over 2% above the bands. The point group is that of the atoms within about 3 Å of the defect, to 0.05 Å. Modes that it makes degenerate are given as one, at their mean, since the cell's shape and its k-points can split them, and can lower the point group too. Wavenumbers are harmonic unless they're called anharmonic, and are for each element's commonest isotope. Whether a mode shows in infrared absorption or Raman scattering isn't calculated. A light atom's force constants and own wavenumbers are with every other atom held, along its three principal axes, and aren't lines of a spectrum. Its quartiles are those of the wavenumbers among which its kinetic energy along that axis is shared once all atoms move. Inside the host's bands these are rough, since they rest mostly on the perfect crystal's force constants, and are no sharp lines. A small v is a vacancy.", "structure_in_r²SCAN": {"shape": "One S lies between the sites, with 3 Ge at 2.39 Å. One Sb lies on a 4-fold site of Ge, with 3 Ge at 2.61 Å and 1 S at 3.28 Å. A 4-fold site of Ge is empty, 1.09 Å from the S and 2.19 Å from the Sb. Those two atoms are 3.28 Å apart.", "point_group": "C3v", "atoms_Å": {"S#1": "0.000 0.000 0.000", "Ge#2": "0.881 2.041 -0.881", "Ge#3": "0.881 -0.882 2.042", "Ge#4": "-2.041 -0.881 -0.881", "Sb#5": "-1.894 1.894 1.894"}, "largest_force_left_eV/Å": 0.006}, "electrons_in_r²SCAN": {"net_spin_μB": 0, "least_gap_within_one_spin_at_the_k_point_eV": 0.7, "energies_of_other_net_spins_above_it_unrelaxed_with_64_sites_and_one_k_point_eV": {"2 μB": 0.8}}, "top_of_the_host's_phonon_bands_in_r²SCAN": "297 cm⁻¹, from the force constants of a perfect cell of 216 sites.", "local_modes": [{"r²SCAN_wavenumber_cm⁻¹": 305, "degeneracy": 2, "split_in_this_cell_into_cm⁻¹": [305, 305], "lies": "3% above the host's phonon bands", "shares_of_its_kinetic_energy": {"S#1": 0.52, "Ge#2": 0.08, "Ge#3": 0.08, "Ge#4": 0.08}, "isotopes_in_r²SCAN": [{"change": "³⁴S in place of ³²S at S#1", "wavenumber_cm⁻¹": 300, "shift_cm⁻¹": -4.3}], "by_method_with_64_sites_and_one_k_point_cm⁻¹": {"r²SCAN": 305, "HSE06": 315, "PBEsol": 296, "RPBE": 304, "r²SCAN with harder PAW files at 950 eV": 305}, "methods'_range_as_%_of_their_mean": 6.0}], "light_atoms_in_r²SCAN": [{"atom": "S#1", "neighbours_Å": {"Ge#2": 2.391, "Ge#4": 2.392, "Ge#3": 2.392}, "principal_axes": [{"axis": "-0.54 -0.80 0.27", "force_constant_eV/Å²": 8.58, "own_wavenumber_cm⁻¹": 270, "quartiles_cm⁻¹": [270, 300, 300]}, {"axis": "0.62 -0.16 0.77", "force_constant_eV/Å²": 8.56, "own_wavenumber_cm⁻¹": 270, "quartiles_cm⁻¹": [270, 300, 300]}, {"axis": "-0.58 0.58 0.58", "force_constant_eV/Å²": 3.28, "own_wavenumber_cm⁻¹": 167, "quartiles_cm⁻¹": [160, 170, 170]}]}], "bonds_by_method_with_64_sites_and_one_k_point_Å": {"mean from S#1 to Ge#2, Ge#4 and Ge#3": {"r²SCAN": 2.391, "HSE06": 2.387, "PBEsol": 2.399, "RPBE": 2.402, "r²SCAN with harder PAW files at 950 eV": 2.392}}, "host_crystal": {"primitive_cell_Å": ["0.0000 2.8289 -2.8289", "-2.8285 -2.8288 0.0000", "0.0000 2.8289 2.8289"], "supercell_matrices": {"64 sites": [[2, 4, 2], [2, 0, 2], [2, 0, -2]]}}, "run_times": ["r²SCAN relaxation, force constants and local modes, in VASP, in the small cell, on a 2×2×2 k-mesh (64 atoms): 3,925 s on 32 vCPUs (AMD EPYC).", "r²SCAN relaxation and displacements, in VASP, in the small cell (64 atoms): 605 s on 16 vCPUs (AMD EPYC).", "HSE06 relaxation and displacements, in VASP, in the small cell (64 atoms): 1,999 s on 32 vCPUs (AMD EPYC).", "PBEsol relaxation and displacements, in VASP, in the small cell (64 atoms): 506 s on 16 vCPUs (AMD EPYC).", "RPBE relaxation and displacements, in VASP, in the small cell (64 atoms): 811 s on 16 vCPUs (AMD EPYC).", "r²SCAN relaxation and displacements, in VASP, in the small cell, with harder PAW files at 950 eV (64 atoms): 2,624 s on 16 vCPUs (AMD EPYC).", "r²SCAN single point at another spin, in VASP, in the small cell (64 atoms): 218 s on 32 vCPUs (AMD EPYC)."]}